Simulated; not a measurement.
{"formula": "AgAsTeO6", "space_group": "P-31c", "property": "point defect", "of": {"defect": "As vacancy"}, "method": {"name": "DD-RSH-CAM supercell at one k-point, with the atoms held where r²SCAN left them after a search in PBEsol, and corrected for its size", "program": "VASP 6.6.1, with our DFT code for the band gap and the permittivities, and pydefect 0.10.1 for the correction"}, "notes": ["Charges from +1 to −5 were calculated, in a supercell of 72 atoms whose images lie 10.0 Å apart. There, at one mean-value k-point, away from Γ, VASP relaxed 53 defect structures with PBEsol, and then, with r²SCAN, the best at each charge that the defect held. A relaxation stops, often at its first step in the second functional, once it is predicted to gain under 4 meV more in the first or 8 meV in the second, and that gain is counted. One that runs out of steps may have up to 50 meV left. The size correction (after Kumagai and Oba) uses a static permittivity of 6.1 to 10.9 by axis.", "VASP then ran DD-RSH-CAM on seven of the defect's structures and on the perfect cell, with the atoms held. Those are the states that were stable in r²SCAN or might become so, and the hybrid hasn't tested any other charge. The valence-band top is the perfect cell's highest level, moved by r²SCAN's step from its k-point to the true top, and the gap of 3.8 eV is DD-RSH-CAM's by our DFT code. These values leave out spin–orbit coupling, which narrows the ground state's gap by 0.05 eV. DD-RSH-CAM's share of exact exchange falls from 100% at short range to 25% at long range, which is the inverse of the crystal's electronic permittivity, and is half way between at 0.3 Å.", "Each charge's spin was chosen at a k-point that splits degenerate levels, and in PBEsol unless another came close there, so a higher one may be the true one.", "In our tests on nine oxides of Zn, Cd or main-group metals, DD-RSH-CAM's gap was always wider than the measured one, by 0.7 eV on average. So this gap may be too wide, and levels may lie nearer one edge or both than is given.", "The remaining notes are on the crystal's structure and ground state.", "r²SCAN puts Cu's and Ag's filled d levels too high, so such a compound's gap is typically 0.8 to 1.5 eV too narrow, and can close."], "caution": "Some of these results are doubtful; see the notes after them.", "structure": {"cell": {"a": 5.023, "c": 10.606}, "sites": [["Ag", "2b", 0, 0, 0], ["As", "2c", "1/3", "2/3", 0.25], ["Te", "2d", "2/3", "1/3", 0.25], ["O", "12i", 0.0135, 0.3848, 0.1504]], "relaxed_in": "r²SCAN", "starting_structure": "a calculated one from the Alexandria database"}, "values": {"host_band_gap_eV": 3.82, "stable_charges": [0, -1, -2, -3], "further_charges_may_be_stable": true, "transition_levels": [{"charges": "0/-1", "above_valence_band_eV": 2.05, "below_conduction_band_eV": 1.77}, {"charges": "-1/-2", "above_valence_band_eV": 2.58, "below_conduction_band_eV": 1.24}, {"charges": "-2/-3", "above_valence_band_eV": 3.56, "below_conduction_band_eV": 0.25}]}, "ground_state": {"method": "r²SCAN", "program": "our DFT code", "energy_above_hull_meV_per_atom": 0, "magnetic_order": "none"}, "notes_on_the_results": {"notes": ["A charge of +1 isn't counted, since its last carriers may belong to the host, and stay near the defect only in so small a cell. But it may be a real state of the defect.", "As the Fermi level rises through the gap, the defect's charge seems to go from +1 to 0, then −1, then −2, then −3. (+1/0) isn't settled, and came out 1.25 eV above the valence-band top and 2.57 eV below the conduction-band bottom. (0/−1) lies 2.05 eV above the valence-band top and 1.77 eV below the conduction-band bottom. (−1/−2) lies 2.58 eV above the valence-band top and 1.24 eV below the conduction-band bottom. (−2/−3) lies 3.56 eV above the valence-band top and 0.25 eV below the conduction-band bottom.", "Counting from the valence-band top, the study from r²SCAN's energies, in HSE06's gap of 2.1 eV, has (0/−1) at 1.16 eV; (−1/−2) at 1.73 eV. That puts (0/−1) 0.95 eV and (−1/−2) 0.38 eV below HSE06's conduction-band bottom. Not all of that study's levels are settled.", "At a charge of −3, with two unpaired electrons and 64% of the atoms' spin on two O, its 6 nearest O (at first 1.85 Å away) move about 0.2 Å outwards. At a charge of −2, with one unpaired electron and 61% of the atoms' spin on three O, its 6 nearest O (at first 1.85 Å away) move about 0.15 Å outwards. At a charge of −1, with four unpaired electrons and 60% of the atoms' spin on four O, its 6 nearest O (at first 1.85 Å away) move about 0.15 Å outwards. At a charge of 0, with five unpaired electrons and 68% of the atoms' spin on six O, its 6 nearest O (at first 1.85 Å away) move about 0.15 Å outwards. At a charge of +1, with four unpaired electrons, its 6 nearest O (at first 1.85 Å away) move about 0.15 Å outwards.", "At a charge of −4, DD-RSH-CAM leaves a force of 5.2 eV/Å, net of any in the perfect cell, on an atom of a localised state that misses being stable by 0.26 eV, so that state might gain up to some tenths of an eV by relaxing.", "At a charge of −3 or above, the vacancy's holes can bond the anions around it in many ways. So further starting structures brought those anions together, or moved one towards the empty site. The most promising new structures, if any, were also relaxed in r²SCAN, and count where it finds them clearly lower. A still lower one isn't ruled out. That near the conduction-band bottom, and at so high a charge, (−2/−3) may not lie in the gap at all, given the error of the correction for the cell's size.", "In r²SCAN another spin lay about as low at a charge of −2. The hybrid wasn't run with that spin, so such a charge may be more stable than it seems here."], "on_the_method": {"known_error": "This sort of defect wasn't checked systematically, but donors' levels deeper than 0.1 eV were 0.4 eV from measured ones on average, and anion vacancies' 0.2 eV."}}, "run_times": {"this_property": ["Our DFT code, r²SCAN DFPT permittivity and Born charges with their ground state (18 atoms, 108 k-points, further k-points of its own for the field's response): 54 s on 16 vCPUs (AMD EPYC).", "Our DFT code, RPA@r²SCAN dielectric matrix at one q-point with its ground state (18 atoms, 4 k-points, 967 empty bands, 150 eV screening cutoff): 25 s on 16 vCPUs (Intel Xeon).", "Our DFT code, DD-RSH-CAM single point (18 atoms, 75 k-points): 66 s on 16 vCPUs (Intel Xeon).", "Our DFT code, DD-RSH-CAM's screened stand-in single point with band energies (18 atoms, 75 k-points, bands at 3 k-points): 3.5 min on 16 vCPUs (Intel Xeon).", "Our DFT code, r²SCAN single point (18 atoms, 48 k-points): 11 s on 4 vCPUs (Intel Xeon).", "Our DFT code, HSE06 single point with band energies (18 atoms, 75 k-points, bands at 3 k-points): 97 s on 16 vCPUs (Intel Xeon).", "Our DFT code, r²SCAN single point with band energies (18 atoms, 108 k-points, bands at 4 k-points): 17 s on 4 vCPUs (Intel Xeon).", "Our DFT code, r²SCAN DFPT Γ-point phonons, permittivity and Born charges with their ground state (18 atoms, 108 k-points, further k-points of its own for the field's response): 1.8 min on 16 vCPUs (Intel Xeon).", "pydefect, finite-size charge corrections, 67 runs: 2 to 3 s each on 4 vCPUs, summing to 2.5 min.", "Its runs, timed or not, include those on the perfect crystal, and the semilocal search for the defect's structures."]}}